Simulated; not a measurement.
{"formula": "La2ZnNiO6", "space_group": "R-3", "property": "Bader charges", "method": {"name": "r²SCAN+U (U = 2.4 eV on Ni), with Bader's analysis of the density", "program": "our DFT code", "known_error": "In our tests on over 100 crystals, our DFT code's and VASP's mean charges of an element differed by 0.01 e in the median, and by about 0.3 e at most, in perchlorates, where our DFT code's match a calculation with all the electrons."}, "notes": ["A Bader charge is not an oxidation state: in a salt it's usually smaller, and in an alloy it also counts how the atoms share the space.", "Our own script averages the atoms' charges, and gives any maximum of the density on a bond between two like atoms of a non-metal or metalloid to those atoms.", "The remaining notes are on the crystal's structure and ground state.", "In a compound of low-spin Fe, Co or Ni without moments, the gap in r²SCAN+U can be too wide as well as too narrow."], "values": {"mean_charges_e": {"La": 2.16, "Zn": 1.42, "Ni": 1.52, "O": -1.21}, "mean_basin_volumes_Å3": {"La": 17.1, "Zn": 7.7, "Ni": 6.5, "O": 11.1}}, "structure": {"cell": {"a": 5.503, "c": 13.16}, "sites": [["La", "6c", 0, 0, 0.2508], ["Zn", "3a", 0, 0, 0], ["Ni", "3b", 0, 0, 0.5], ["O", "18f", 0.0155, 0.4517, 0.2478]], "relaxed_in": "r²SCAN+U (U = 2.4 eV on Ni)", "starting_structure": "a calculated one from the Materials Project"}, "ground_state": {"method": "r²SCAN+U", "program": "our DFT code", "energy_above_hull_meV_per_atom": 2, "magnetic_order": "none"}, "run_times": {"this_property": ["Our DFT code, r²SCAN+U single point with Bader charges (10 atoms, 7×7×7 k-mesh): 22 s on 4 vCPUs (AMD EPYC)."]}}